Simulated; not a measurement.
{"formula": "BaSrAuSb", "space_group": "F-43m", "property": "large polarons", "method": {"name": "r²SCAN+rVV10, by Fröhlich's model and Feynman's solution of it, from the band masses, the Born charges and the vibrations at Γ, with the response to a field in r²SCAN", "program": "dft", "known_error": "In our tests on six simple semiconductors and halides, the electrons' coupling lay within 20% of the value that follows from measurements in five (listed by Devreese, arXiv:cond-mat/0004497) and was half of it in CuCl (whose measured phonon we took from memory), and holes, edges of d or f bands and compounds of Pb, Bi or Po weren't tested."}, "notes": ["Spin–orbit coupling is left out. Where an edge is made of the levels of Au or Sb, other than s levels, it can change that carrier's mass severalfold, and the other values change with the mass.", "Masses are in electron masses, at the polar phonons' energy from each band edge, and α is the Fröhlich coupling. The model leaves out short-range forces, which can trap a carrier whatever its α.", "Here k is in the reciprocal vectors of the cell that is given.", "The remaining notes are on the crystal's structure and ground state.", "Without spin–orbit coupling, a narrow gap in r²SCAN+rVV10 of a compound of Sb, Te, Hg or Tl can be too wide as well as too narrow."], "caution": "Some of these results are doubtful; see the notes after them.", "values": {"electron_frohlich_coupling": 0.35, "electron_polaron_binding_meV": 5.6, "electron_polaron_mass_m_e": 0.19, "hole_frohlich_coupling": 0.398, "hole_polaron_binding_meV": 6.4, "hole_polaron_mass_m_e": 0.26, "mean_longitudinal_polar_phonon_meV": 16}, "structure": {"cell": {"a": 8.028}, "sites": [["Ba", "4a", 0, 0, 0], ["Sr", "4b", 0.5, 0.5, 0.5], ["Au", "4c", 0.25, 0.25, 0.25], ["Sb", "4d", 0.75, 0.75, 0.75]], "relaxed_in": "r²SCAN+rVV10", "starting_structure": "a calculated one from the Alexandria database"}, "ground_state": {"method": "r²SCAN+rVV10", "program": "dft", "energy_above_hull_meV_per_atom": 29, "magnetic_order": "none"}, "notes_on_the_results": {"notes": ["ε∞ is 16.50 and ε₀ is 27.4, and 1/ε∞ − 1/ε₀, as a mean over directions, is 0.0241. The longitudinal polar modes that screen most lie at about 17 meV.", "Electrons, at a point near k = (0.42, 0, 0): the conductivity mass is 0.17, and α uses ⟨√m⟩² = 0.24. Summed over the polar modes, α is 0.35, and with a mean phonon of 16 meV the length √(ħ/2mω) is 31.3 Å. The polaron is bound by 5.6 meV, and its mass is 0.19. With the band's anisotropy, the coupling adds to the polaron's mass, to first order, as α = 0.49 would in a round band. By direction and band, the masses run from about 0.070 to 0.62 or more, so one mass stands for them only roughly.", "Holes, at L: the conductivity mass is 0.23, and α uses ⟨√m⟩² = 0.32. Summed over the polar modes, α is 0.40, and with a mean phonon of 16 meV the length √(ħ/2mω) is 27.4 Å. The polaron is bound by 6.4 meV, and its mass is 0.26. With the band's anisotropy, the coupling adds to the polaron's mass, to first order, as α = 0.59 would in a round band. By direction and band, the masses run from about 0.13 to 7.3 or more, so one mass stands for them only roughly.", "Each band within 0.12 eV of an edge is calculated out to 0.4 Å⁻¹ from it, and interpolated smoothly between the calculated directions. The conductivity mass is from the carriers' mean squared speed in those bands, by Boltzmann's weights. Their kT is set to two fifths of the phonons' energy, so that a parabolic band's current would be carried at that energy.", "For the coupling and the range of masses, a band is taken as a parabola in each direction, which understates α and the polaron's mass where it flattens further out. Where it doesn't reach the phonons' energy, the parabola is fitted where it comes nearest to that, and is rough. In the coupling, a split-off band counts by its Boltzmann factor at 300 K, or is left out if it's over 0.04 eV away and flat in some direction. A polaron's mass is the conductivity mass times the factor that Feynman's whole solution gives for the ellipsoid that best fits its band.", "With so narrow a calculated gap, ε∞ and a light band's mass can be far off, and the polarons' values with them."]}, "run_times": {"this_property": ["r²SCAN+rVV10 finite-difference Γ-point phonons with their ground state (4 atoms, 6×6×6 k-mesh): 14 s on 16 vCPUs (AMD EPYC).", "r²SCAN DFPT permittivity and Born charges with their ground state (4 atoms, 6×6×6 k-mesh, 12×12×12 k-mesh for the density and further k-points of its own for the field's response): 2.0 min on 4 vCPUs (AMD EPYC).", "r²SCAN+rVV10 single point with band energies, 4 runs (4 atoms, 6×6×6 k-mesh): from 6 s (bands at 1 k-point) to 10 s (bands at 50 k-points) on 4 vCPUs (AMD EPYC), summing to 31 s.", "r²SCAN+rVV10 single point with band energies (4 atoms, 6×6×6 k-mesh, bands at 169 k-points): 18 s on 4 vCPUs (Intel Xeon).", "Together these used 15 vCPU-minutes."]}}